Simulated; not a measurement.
{"formula": "Ti3CuGa2", "space_group": "Cmmm", "property": "magnetic moments under pressure", "method": {"name": "r²SCAN, from cells of slightly less and more volume with the shape and atoms relaxed, at 0 K", "program": "dft", "known_error": "In our tests of r²SCAN on three strongly magnetic metals, the net moment's fall with pressure was within 12% of the measured one in two of them, but three times too small in YFe₂, and in 29 crystals whose d ln m/d ln V was 1 or more, another meta-GGA found no magnetic order in half, and typically differed by a factor of two in the rest."}, "notes": ["The remaining notes are on the crystal's structure and ground state.", "r²SCAN can give a metal moments that are too large, or that the real one lacks, and can choose the wrong order."], "structure": {"cell": {"a": 3.942, "b": 11.889, "c": 3.891}, "sites": [["Ti", "2a", 0, 0, 0], ["Ti", "4i", 0, 0.3344, 0], ["Cu", "2c", 0.5, 0, 0.5], ["Ga", "4j", 0, 0.1612, 0.5]], "relaxed_in": "r²SCAN", "starting_structure": "a calculated one from the Alexandria database"}, "values": {"log_moment_slope_with_log_volume": 0.86, "hydrostatic_bulk_modulus_GPa": 126}, "ground_state": {"method": "r²SCAN", "program": "dft", "energy_above_hull_meV_per_atom": 23, "magnetic_order": "antiferromagnetic"}, "notes_on_the_results": {"notes": ["With 2% less and more volume (steps of 0.02 in ln V), and the shape and atoms relaxed, in the same magnetic order, the pressure changes by +2.62 and −2.41 GPa, which is a bulk modulus of 126 GPa. Each 1% of volume changes a by 0.34%, b by 0.35% and c by 0.31%.", "The integral of the spin density's size, which is 0.51 μB per atom, changes by −1.74% when squeezed and by +1.71% when stretched, so d ln m/d ln V is 0.86."]}, "run_times": {"this_property": ["r²SCAN relaxation in a fixed cell, 8 runs (12 atoms, 540 k-points, spin-polarised): from 31 s (1 step) to 53 s (3 steps) on 16 vCPUs (AMD EPYC), summing to 5.1 min."]}}